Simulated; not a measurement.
{"formula": "BaUI6", "space_group": "Cc", "property": "effective masses", "method": {"name": "r²SCAN+rVV10 without spin–orbit coupling or phonons, as the bare bands' conductivity masses, averaged over each edge's carriers at 300 K", "program": "The DFT code and BoltzTraP2 26.3.1"}, "notes": ["A carrier's mass is the harmonic mean over directions.", "The distance to the next band is the least at one k-point, among the states within 0.1 eV of the edge.", "A density-of-states mass is that of one band with both spins which would hold as many carriers.", "The moments are held in their order, which a real crystal may have lost at 300 K. Another order, even of nearly the same energy, can halve or double a heavy mass.", "Values are capped at 50 mₑ. A heavier mass is only rough, and the interpolation's noise can make it far too light.", "In reality an actinide's 5f bands are much changed by spin–orbit coupling and by correlation, which are left out, so the figures for any edge that is made of them are only a rough guide.", "Coordinates of k are in the reciprocal axes of the conventional cell.", "The remaining notes are on the crystal's structure and ground state.", "A partly filled 5f shell has several states in r²SCAN, and a calculation can end in one that is up to 0.1 eV per atom above the lowest, with another gap and another ranking of the magnetic orders.", "The ground state's moments on uranium are the spins alone, without the orbital moments that spin–orbit coupling brings. The real moments on uranium, and their order, may be quite different, or they may vanish.", "r²SCAN puts the filled 5f levels of uranium too high and the empty ones too low, so the real gap may be much wider than r²SCAN's, as it was by 1.5 to 2 eV in our tests of three dioxides.", "With spin–orbit coupling a gap in r²SCAN+rVV10 is usually too narrow, so it needn't be nearer the real one than the gap without.", "r²SCAN+rVV10 can choose the wrong magnetic order, or give one to a crystal that really has none."], "caution": "Some of these results are doubtful; see the notes after them.", "structure": {"cell": {"a": 8.289, "b": 13.731, "c": 13.499, "beta": 102.4}, "sites": [["Ba", "4a", 0, 0.078, 0], ["U", "4a", 0.0277, 0.4174, 0.0713], ["I", "4a", 0.0802, 0.4114, 0.4431], ["I", "4a", 0.1848, 0.2891, 0.935], ["I", "4a", 0.1951, 0.1201, 0.433], ["I", "4a", 0.3766, 0.4421, 0.2054], ["I", "4a", 0.3652, 0.0607, 0.1838], ["I", "4a", 0.4428, 0.2538, 0.6857]], "relaxed_in": "r²SCAN+rVV10", "starting_structure": "a calculated one from the Materials Project"}, "values": {"electron_mass_mₑ": 9.3, "electron_masses_by_direction_mₑ": {"along b": 5.4, "at 2° from a": 9.4, "at 2° from the normal to the ab plane": 32}, "electron_density_of_states_mass_mₑ": 5.2, "effective_density_of_conduction_states_at_300_K_per_cm3": 3e+20, "conduction_bottom_at": "zone-boundary point k = (0, 1, 0)", "distance_to_the_next_conduction_band_of_its_spin_eV": 0.0, "distance_to_the_conduction_bottom_of_the_other_spin_eV": 0.99, "hole_mass_mₑ": 34, "hole_masses_by_direction_mₑ": {"at 17° from the normal to the bc plane": 22, "at 17° from c": 42, "along b": "over 50"}, "hole_density_of_states_mass_mₑ": 9.3, "effective_density_of_valence_states_at_300_K_per_cm3": 7.1e+20, "valence_top_at": "Γ", "distance_to_the_next_valence_band_of_its_spin_eV": 0.0, "distance_to_the_valence_top_of_the_other_spin_eV": 0.55}, "ground_state": {"method": "r²SCAN+rVV10", "program": "dft", "energy_above_hull_meV_per_atom": 26, "magnetic_order": "ferromagnetic", "kind_of_order_is_decided_in_this_method": false}, "notes_on_the_results": {"notes": ["Holes, whose edge lies at Γ: 21.8 mₑ at 17° from the normal to the bc plane, 41.8 at 17° from c and 54 along b, with a harmonic mean of 34.0. Their density-of-states mass, that of one band with both spins which would hold as many carriers as all their valleys do, is 9.33 mₑ. At the edge's own wavevector, the next band of its spin lies 0.02 eV lower. Among the states within 0.1 eV of the edge, that vertical distance falls to zero. The other spin's edge lies about 0.55 eV lower.", "HSE06 puts the valence top in the other spin, so the holes' masses may differ from these.", "The gap of these bands, 0.92 eV, is well under HSE06's, 2.46, so their edges may be other states than the real ones, or have other shapes.", "The remaining notes are on the crystal's structure and ground state.", "The crystal's relaxation moved far from the starting structure.", "The crystal's strongest bonds, judged by their lengths, formed layers before its relaxation, and now form a three-dimensional network.", "The magnetic order is undecided, since the lowest states are too close to rank with confidence."], "on_the_method": {"known_error": "We have no test on magnets or on bands as narrow as its electrons' and holes', whose masses depend strongly on the functional, and whose real carriers often hop as small polarons."}}, "run_times": {"this_property": ["r²SCAN+rVV10 single point with band energies, 5 runs (16 atoms, 72 k-points, spin-polarised): from 23 min (bands at 1 k-point) to 33 min (bands at 320 k-points) on 16 vCPUs (AMD EPYC), summing to 2.3 h.", "BoltzTraP2, band interpolation and Boltzmann transport (16 atoms, 10 bands, 149 irreducible k-points): 3 s on 4 vCPUs (Intel Xeon).", "Together these used 37 vCPU-hours."]}}